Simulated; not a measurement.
{"fragment": "SiH3SiH2", "formula": "Si2H5", "covered_by": "F*, 24 in the cell, or 17.7 a nm²", "face": "Mo₃Si(110)", "about": "Part of a network of reactions for the thermal atomic layer deposition of Mo3Si on itself. The slab was cut from the crystal at rev-vdW-DF2's lattice (a = 4.891 Å), and is 6.7 Å thick, with its lowest 44% of atoms held and Si outermost. In rev-vdW-DF2 it had the lowest surface energy of 15 endings of 5 low-index faces that aren't polar, each in its smallest cell, at chemical potentials midway between those of the film's equilibria with its two neighbouring solids. In rev-vdW-DF2's tests of this slab with Cl, CO and an adatom, a finer k-mesh than the energies' moved an energy of adsorption by up to 0.008 eV (0.5%), a wider cell (where the site was the same) by 0.005 eV (0.3%), and more held layers by 0.05 eV (3.1%), where the percentages are of those energies' mean size.", "method": "Plane-wave PAW DFT in our DFT code. rev-vdW-DF2 made the structures and vibrations, from starts that learned potentials proposed, and r²SCAN+rVV10, optB88-vdW and RPBE are single points on those structures. optB88-vdW is close kin to rev-vdW-DF2, so their agreement shows little. RPBE has no dispersion, so it binds large fragments too weakly, to the slab and to each other. A star marks what is adsorbed. Energies are electronic, with no zero-point energy unless they say so. PET-MAD ran with D3 dispersion. The slab is Mo48Si24, with its lowest 32 atoms held, in a cell of 1.35 nm² by 25 Å, with a dipole correction. Its k-mesh is 2×2 shifted for structures and 3×3 shifted for energies, which are extrapolated from a Gaussian smearing of 0.2 eV. Each energy had a search for lower electronic states. rev-vdW-DF2's also tested for a magnet, and the other methods have spin only where it found one. In a bond or a structure the slab's atoms are marked (s) and the layer's (l), and z is from the slab's highest atom under the layer alone. Atoms count as bonded within 1.22 times the sum of their covalent radii plus 0.1 Å, and hollows of different stacking aren't told apart. Wavenumbers are with the slab held still, so by the reduced mass the stretch of a bond to one of its atoms is too low, by up to about half where that atom is much the lighter. The layer is held still too, so the stretch of a heavy atom's bond to one of its light atoms can be several times too low. The layer's copies are spectators, and whatever the equation names is added to them. Every structure has that same count, which stay whole on the slab but are arranged anew, and its energy is taken against the layer alone, as its own search arranged it, which needn't be the lowest way. What is added can squeeze the spectators into the rest of a small cell, which can cost more than on a wide face at this coverage. Only a metal atom that is added, bare or in a complex, may bond to spectators, and not if one of its ligands is their like. Any other bond to one counts as another species, and so as another step. Whether such a layer would form, or last at a process's temperature, isn't tested here.", "the_layer_alone_in_rev-vdW-DF2": {"copies_by_their_bonds": {"F to 1 Mo and 1 Si": 16, "F to 1 Si": 8}, "it_rebuilds_the_face": "It moves atoms of the slab by up to about 0.9 Å."}, "known_errors": ["Against 9 binding energies of H, O and small molecules on Ru, Rh and Ir, derived from measurements, the mean absolute error was 0.33 eV (29% of the mean size) in rev-vdW-DF2, 0.49 (43%) in r²SCAN+rVV10, 0.33 (29%) in optB88-vdW and 0.29 (25%) in RPBE. In rev-vdW-DF2, all of them were too strong. RPBE's error is mostly that of NH₃ and two alkanes, which it binds too weakly or not at all. In rev-vdW-DF2, 7 differences between them of over 0.2 eV (0.61 on average) were 25% off, and 100% had the right sign. So rev-vdW-DF2 missed our pass mark (0.2 eV and 25%, with differences under 50% off and 85% right in sign). Trends between faces are barely tested. No measured case had a halogen, a precursor or a large ligand, or was on Mo or a compound.", "That check is of clean faces. Among spectators only two values were checked, water's binding among O on Ru and CO's barrier to burning among O on Rh (with 0.44 of a layer, against the measured 0.5), and the mean absolute error was 0.18 eV (20% of the mean size) in rev-vdW-DF2, 0.33 (37%) in r²SCAN+rVV10, 0.18 (21%) in optB88-vdW and 0.27 (30%) in RPBE. These are too few for a pass.", "A lower arrangement may exist. A fragment that is no step's reactant has seldom had such a start.", "Of 161 random states and tops on covered faces, a search twice as long from another seed found one lower by over 0.1 eV for 29 (18%), by 1.12 eV at most, and only a higher one for 25. It found one for 1 of the 2 that had none.", "In 14 random cases with no spin in the narrower cells, VASP's r²SCAN+rVV10 gave the saddles' heights over their two ends within 0.008 eV of this program's on average (1.0% of their mean size), and 0.04 eV at worst."], "search": "The learned potential PET-MAD relaxed 120 starts, and then 96 changes to the lowest. Some were set aside, as one of the slab's atoms left its site (79 starts); a spectator rose out of contact with the slab (23 starts); it bonded to a spectator (1 start). Another learned potential relaxed the lowest again. DFT relaxed 4 of the proposed structures.", "reaction": "2 SiH4(g) → SiH3SiH2* + 1.5 H2(g)", "its_energy_eV": {"covered": {"rev-vdW-DF2": 1.46, "r²SCAN+rVV10": 1.63, "optB88-vdW": 1.05, "RPBE": 1.71, "range": "0.66 eV, 45% of their mean size (0.58 eV without RPBE)", "signs": "agree"}, "clean": {"rev-vdW-DF2": -1.93, "r²SCAN+rVV10": -2.07, "optB88-vdW": -1.66, "RPBE": -1.08}}, "rise_from_the_clean_face_eV": {"rev-vdW-DF2": 3.39, "r²SCAN+rVV10": 3.7, "optB88-vdW": 2.71, "RPBE": 2.79, "range": "0.99 eV, 31% of their mean size (0.99 eV without RPBE)", "signs": "agree"}, "in_rev-vdW-DF2": {"bonded": "Si to 1 Si", "bonded_on_the_clean_face": "Si to 2 Mo and 1 Si; H to 1 Mo (×2); Si to 2 Mo and 2 Si", "bonds_to_the_slab_Å": {"Si1–Si(s)": [2.46]}, "own_bonds_Å": {"Si1–H2": 1.49, "Si1–H3": 1.49, "Si1–Si4": 2.35, "Si4–H5": 1.5, "Si4–H6": 1.49, "Si4–H7": 1.49}, "bader_charge_e": 0.39, "bader_charges_e": {"Si1": 1.34, "H2": -0.61, "H3": -0.6, "Si4": 2.14, "H5": -0.64, "H6": -0.62, "H7": -0.62}, "work_function_eV": {"the_layer_alone": 6.38, "with_it": 6.13}, "wavenumbers_cm-1": "60 94 114 140 212 240 349 421 497 513 695 726 831 905 919 923 2126 2154 2181 2192 2212", "to_the_nearest_spectators_Å": ["H2–F(l) 2.52", "Si4–F(l) 2.73", "H3–F(l) 2.92"], "structure_Å": "Si1 0.00 0.00 2.06; H2 -1.29 0.64 2.44; H3 -0.13 -1.47 2.27; Si4 1.61 0.78 3.58; H5 0.85 0.59 4.86; H6 1.96 2.22 3.43; H7 2.82 -0.09 3.60; Si(s) 0.07 0.12 -0.40; F(l) -2.43 2.64 1.41; F(l) 2.83 1.04 1.15; F(l) 0.06 -4.18 1.20"}, "doubts": ["Some of these results are doubtful; see the notes after them."], "notes_on_the_results": {"doubts": ["SiH3SiH2*, with the layer, moves an atom of the slab by about 1.67 Å, so it doesn't simply lie on the face as that was cut.", "In rev-vdW-DF2 2 of 4 starts of SiH3SiH2* didn't stay as they were. The lowest of those moved an atom of the surface by 2.3 Å, 1.88 eV below the given state, which may be short-lived."]}, "run_times": ["a search for a fragment's layers with the learned potential PET-MAD (104 atoms): 5,550 s on 16 vCPUs (AMD EPYC).", "anneals by molecular dynamics, and relaxations with a learned potential, and not DFT (96 atoms): 98 s on one shared H100.", "relaxations with a learned potential, and not DFT, 2 runs (96 to 103 atoms): 2 s each on one shared H100.", "rev-vdW-DF2 relaxation of a slab in our DFT code, 9 runs (96 to 103 atoms): 109 to 414 s each on 16 vCPUs (AMD EPYC, Intel Xeon).", "rev-vdW-DF2 single point on a slab in our DFT code, with a search for lower electronic states, 4 runs (96 to 103 atoms): 72 to 603 s each on 16 vCPUs (AMD EPYC, Intel Xeon).", "a search for a fragment's poses with the learned potential PET-MAD (79 atoms): 148 s on 16 vCPUs (AMD EPYC).", "a search for a fragment's poses among spectators with the learned potential PET-MAD (103 atoms): 1,998 s on 16 vCPUs (Intel Xeon).", "r²SCAN+rVV10 single point on a slab in our DFT code, with a search for lower electronic states, 2 runs (96 to 103 atoms): 231 to 349 s each on 16 vCPUs (AMD EPYC, Intel Xeon).", "optB88-vdW single point on a slab in our DFT code, with a search for lower electronic states, 2 runs (96 to 103 atoms): 66 to 74 s each on 16 vCPUs (AMD EPYC, Intel Xeon).", "RPBE single point on a slab in our DFT code, with a search for lower electronic states, 2 runs (96 to 103 atoms): 52 to 64 s each on 16 vCPUs (AMD EPYC, Intel Xeon).", "rev-vdW-DF2 force constants of an adsorbate by finite differences in our DFT code, 2 runs (103 atoms): 361 to 445 s each on 16 vCPUs (AMD EPYC)."]}